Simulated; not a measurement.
{"formula": "Sr2Ca", "space_group": "P-3m1", "property": "Bader charges", "method": {"name": "r²SCAN, with Bader's analysis of the density", "program": "our DFT code", "known_error": "In our tests on over 100 crystals, our DFT code's and VASP's mean charges of an element differed by 0.01 e in the median, and by about 0.3 e at most, in perchlorates, where our DFT code's match a calculation with all the electrons."}, "notes": ["A Bader charge is not an oxidation state: in a salt it's usually smaller, and in an alloy it also counts how the atoms share the space.", "Our own script averages the atoms' charges, and gives any maximum of the density on a bond between two like atoms of a non-metal or metalloid to those atoms.", "Electrons between the atoms, as in an electride, count as an atom's unless the density has a maximum there."], "caution": "Some of these results are doubtful; see the notes after them.", "values": {"mean_charges_e": {"Sr": null, "Ca": -0.65}, "mean_basin_volumes_Å3": {"Sr": null, "Ca": 63.0}, "electrons_outside_the_atoms_per_formula_unit": null}, "structure": {"cell": {"a": 4.205, "c": 10.256}, "sites": [["Sr", "2d", "1/3", "2/3", 0.3254], ["Ca", "1a", 0, 0, 0]], "relaxed_in": "r²SCAN", "starting_structure": "a calculated one from the Alexandria database"}, "ground_state": {"method": "r²SCAN", "program": "our DFT code", "energy_above_hull_meV_per_atom": null, "magnetic_order": "ferrimagnetic", "kind_of_order_is_decided_in_this_method": false}, "notes_on_the_results": {"notes": ["The density has maxima away from the nuclei, whose electrons belong to no atom.", "Some are so faint that a small change of the density could remove them. Sr has +0.43 e with them and about +0.32 without, so its charge is not settled.", "For the same reason we give no value for the electrons outside the atoms or Sr's mean volume.", "The basins leave out 3% of the cell, where the density is under 0.001 electrons per bohr³ or belongs to no atom.", "The remaining notes are on the crystal's structure and ground state.", "Each spin is spread over several atoms or lies between them. The spin density's absolute value adds up to 1.63 μB per formula unit, and the moments within atomic spheres, without their signs, to 0.03. The state that counts as parallel spins has a net moment of 0.37 μB per formula unit, though part of that state's own spin density is opposed, so that its absolute value adds up to 1.22. DFT often gives a metal weak moments that the real one lacks, so this one's may not be real."]}, "run_times": {"this_property": ["Our DFT code, r²SCAN single point with Bader charges (3 atoms, 1,701 k-points, spin-polarised): 4.5 min on 4 vCPUs (Intel Xeon).", "Our DFT code, r²SCAN single point with Bader charges (3 atoms, 1,701 k-points, spin-polarised): 17 min on 16 vCPUs (Intel Xeon).", "Together these used 5.0 vCPU-hours."]}}